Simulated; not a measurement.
{"material": "amorphous Si₀.₇Zn₀.₃O₁.₇ on 3C-SiC", "family": "amorphous insulators on silicon, germanium and other cubic channels", "design": {"channel": "3C-SiC", "host": "Si", "guest": "Zn", "share": 0.3, "nitrogen": 0}, "what": "band alignment of amorphous Si₀.₇Zn₀.₃O₁.₇ and 3C-SiC(001), as the mean of 10 stacks", "method": "A stack is periodic, with two abrupt interfaces on 3C-SiC(001), and has no native oxide, interlayer, hydrogen or fixed charge. Both of the channel's faces end in Si. The insulator has just enough extra anions to take the electrons of the faces' cut bonds. The insulator was melted and quenched between the faces by the learned potential PET-MAD, with every mass set to 25 u, under restraints that keep the channel whole, its back bonds free of anions, the anions apart and the film unpolarised. Then r²SCAN relaxed it for up to about eight steps at one k-point, with the channel's inner planes held, and lined up the two sides by the potentials at their atoms. The insulator's edges are medians over 6 cells of the glass alone, which PET-MAD quenched and r²SCAN relaxed. They are from PBE0 with 1/ε∞ of exact exchange, in one snapshot of PET-MAD's zero-point and 300 K vibrations. The channel's edges are HSE06's at r²SCAN's lattice, with the valence edge raised as spin–orbit coupling raises r²SCAN's. The code is our DFT code, but for the channel's lattice and spin–orbit shift and the glass's ε∞, which are VASP's. The optical permittivity is from r²SCAN in VASP.", "check_against_measurements": {"summary": "This method failed its check, against internal photoemission from one group on 12 channels and photoemission from seven groups on silicon. Between channels, a change in the insulator's conduction edge over the channel's valence edge was 0.68 eV off (root mean square), where 0.5 was allowed and predicting no change gives 0.70. A change of insulator was 0.69 eV off for electrons, against 0.64, and 0.87 for holes, against 0.92. Without silica, both were about twice as far off as predicting no change. Against internal photoemission, the conduction edges of insulators other than silica lay 0.5 eV too low on silicon, on average, and 0.5 eV too high on germanium. Barriers for holes were 0.7 eV too high on average, and Al₂O₃'s and HfO₂'s on silicon 0.9 to 2.3 eV too high. Nine of the alloy channels weren't compared, SiGe among them. The channel's gap, which the barrier for electrons subtracts, is unchecked, as are the density, the permittivity and the bonds.", "properties": {}}, "caveats": ["The potential feels no long-range field, and it sets where the ions near the interface end up, and so the interface's dipole. Melting eight pairs again in r²SCAN moved their mean barriers by up to 0.7 eV, and the standard errors leave that out.", "A stack has a gap if r²SCAN gives it over 0.3 eV at its one k-point. The others are averaged in, and the mean is unsound if they are the majority.", "By our own rule, a cell is partly crystallised if its cations' strongest Bragg peak is over half a perfect crystal's. Glassy ones have 0.15 to 0.4 of it, and some lie between.", "The hybrid's gaps of these glasses can miss those of real films by about 2 eV either way. Silica's is 9.9 eV against a measured 8.9 (Afanas'ev and Stesmans, 2000)."], "against_photoemission": "This very pair wasn't compared. In the check's SiO₂ on 3C-SiC, the insulator's conduction edge over the channel's valence edge is within 0.1 eV of one group's measured value, and the barrier for holes is 1.09 eV above what follows from that group's gap of the insulator. This design may miss by another amount.", "percent_of_stacks_with_a_gap": 100.0, "channel_gap_ev": 2.221, "values": {"electron_barrier_ev": 2.589, "hole_barrier_ev": 2.79, "insulator_gap_ev": 7.6, "density_g_cm3": 2.815, "optical_permittivity": 2.365}, "standard_errors_of_sampling": {"electron_barrier_ev": 0.185, "hole_barrier_ev": 0.19, "insulator_gap_ev": 0.19, "density_g_cm3": 0.037, "optical_permittivity": 0.023}, "standard_deviation_between_stacks_ev": 0.491, "with_the_glass_edges_from": {"r2scan": {"electron_barrier_ev": 1.335, "hole_barrier_ev": 0.512}, "hse06": {"electron_barrier_ev": 1.718, "hole_barrier_ev": 1.408}, "dielectric_dependent_pbe0_at_rest": {"electron_barrier_ev": 2.644, "hole_barrier_ev": 2.984}}, "partly_crystallised_but_counted_with_the_rest": {"stacks": "0 of 10", "cells_of_the_glass": "0 of 6"}, "definitions": "The barrier for holes is the channel's valence edge less the insulator's, and that for electrons is the insulator's conduction edge less the channel's. By our own rule, the glass's valence edge passes over one filled level for every 20 anions, which in oxides usually puts it 0.2 to 0.7 eV under the highest, and with nitrogen can put it further. Its conduction edge passes over up to as many empty levels that are spread over fewer than ten atoms.", "run_times": ["r²SCAN and HSE06 on the channel's crystal in our DFT code (8 atoms): 9 s on 16 vCPUs (AMD EPYC).", "melt, quench and vibrations of the glass with PET-MAD, 6 runs (119 atoms): 2,493 to 3,565 s each on 4 vCPUs (AMD EPYC).", "r²SCAN relaxation of the glass in our DFT code, 6 runs (119 atoms): 314 to 859 s each on 16 vCPUs (AMD EPYC).", "levels of the glass in our DFT code, once with HSE06 and twice with dielectric-dependent PBE0, 6 runs (119 atoms): 268 to 503 s each on 16 vCPUs (AMD EPYC, Intel Xeon).", "melt and quench of the insulator on the channel with PET-MAD, 10 runs (247 atoms): 660 to 1,842 s each on 16 vCPUs (AMD EPYC, Intel Xeon).", "r²SCAN relaxation of the stack in our DFT code, 10 runs (247 atoms): 121 to 263 s each on 16 vCPUs (AMD EPYC, Intel Xeon)."]}